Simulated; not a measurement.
{"formula": "HgCdS2", "space_group": "Pna2_1", "property": "point defect", "of": {"defect": "interstitial Cd"}, "method": {"name": "r²SCAN+rVV10 supercell at one k-point, searched from several starting structures in PBEsol, corrected for its size, and set against HSE06's band edges", "program": "VASP 6.6.1, with our DFT code for the band edges and the permittivity, and pydefect 0.10.1 for the correction"}, "notes": ["Charges from +2 to 0 were calculated, in a supercell of 48 atoms whose images lie 9.9 Å apart. There, at one mean-value k-point, away from Γ, VASP relaxed eight defect structures with PBEsol, and then, with r²SCAN+rVV10, the best at each charge that the defect held. A relaxation stops, often at its first step in the second functional, once it is predicted to gain under 4 meV more in the first or 8 meV in the second, and that gain is counted. One that runs out of steps may have up to 50 meV left. The size correction (after Kumagai and Oba) uses a static permittivity of 12.5 to 13.8 by axis.", "Only its likeliest places were calculated, so a lower one may have been missed. Only the nearest neighbours are listed, so longer bonds may be left out.", "The remaining notes are on the crystal's structure and ground state.", "Without spin–orbit coupling, a narrow gap in r²SCAN+rVV10 of a compound of Sb, Te, Hg or Tl can be too wide as well as too narrow."], "caution": "Some of these results are doubtful; see the notes after them.", "values": {"host_band_gap_eV": 1.32, "stable_charges": [2, 1, 0], "further_charges_may_be_stable": true, "transition_levels": [{"charges": "+2/+1", "above_valence_band_eV": 1.29, "below_conduction_band_eV": 0.03, "kind": "shallow donor"}, {"charges": "+1/0", "above_valence_band_eV": 1.31, "below_conduction_band_eV": 0.01, "kind": "shallow donor"}], "formation_energy_with_fermi_level_at_valence_band_top_eV": {"+2": -0.45, "+1": 0.84, "0": 2.16}, "formation_energy_with_fermi_level_in_mid_gap_eV": 0.88, "growth_for_these_energies": {"favours_the_defect": "most", "chemical_potentials_from_elements_at_0_K_eV": {"Cd": -1.09}, "in_equilibrium_with": ["the phases into which the crystal would decompose, in its place", "elemental Hg", "solid CdS from the Materials Project", "solid HgS from the Materials Project"]}, "opposite_growth": {"chemical_potentials_from_elements_at_0_K_eV": {"Cd": -1.57}, "in_equilibrium_with": ["the phases into which the crystal would decompose, in its place", "elemental S", "solid CdS from the Materials Project"], "adds_to_formation_energy_eV": 0.48}}, "structure": {"cell": {"a": 7.2, "b": 8.304, "c": 6.777}, "sites": [["Hg", "4a", 0.0834, 0.1245, 0], ["Cd", "4a", 0.0838, 0.6245, 0.0002], ["S", "4a", 0.0821, 0.6237, 0.6261], ["S", "4a", 0.0844, 0.1269, 0.6224]], "relaxed_in": "r²SCAN+rVV10", "starting_structure": "a calculated one from the Alexandria database"}, "ground_state": {"method": "r²SCAN+rVV10", "program": "our DFT code", "energy_above_hull_meV_per_atom": 25, "magnetic_order": "none"}, "notes_on_the_results": {"notes": ["Aligned by the mean electrostatic potential, HSE06's valence-band top lies 0.35 eV below r²SCAN+rVV10's, and its conduction-band bottom 0.29 eV above r²SCAN+rVV10's, whose gap is 0.69 eV with the supercell's settings. These values leave out spin–orbit coupling, which narrows the ground state's gap by 0.03 eV. Unless it is said below, a deep level stays put while those edges move, so its depth changes by that edge's shift.", "The level (+2/+1) is shallow: no deeper state of its electron was found by a search that began in PBEsol, and a hydrogen-like model with a calculated band mass of 0.11 free-electron masses binds it by roughly 0.034 eV. The level (+1/0) is shallow: no deeper state of its electron was found by a search that began in PBEsol, and a hydrogen-like model with a calculated band mass of 0.11 free-electron masses binds it by under 0.01 eV.", "At a charge of +2, it has 6 S at 2.66 to 3.07 Å, 2 Hg at 3.02 Å and 1 Cd at 3.06 Å.", "These energies put the crystal 25 meV per atom above its competing phases of other formulas, which is within the functional's error, so it is taken as level with them, which narrows the chemical potentials' range or fixes them. From its element at 0 K, whatever else that would form, it costs 1.09 eV less.", "No run was made at a negative charge, since the search stops where PBEsol shows no level of the defect's own for more electrons, so such a state isn't ruled out.", "With the Fermi level less than 0.22 eV above the valence-band top its energy is below zero, so it would form until it had pushed the Fermi level back."], "on_the_method": {"known_error": "This sort of defect wasn't checked systematically, but donors' levels deeper than 0.1 eV were 0.4 eV from measured ones on average, and anion vacancies' 0.6 eV; formation energies were 0.5 eV off for Schottky and Frenkel pairs, nearly all in halides, and a like calculation of neutral oxygen vacancies was 0.8 eV off."}}, "run_times": {"this_property": ["Our DFT code, r²SCAN single point, 2 runs (16 atoms): 27 s (36 k-points) and 38 s (96 k-points) on 4 vCPUs (AMD EPYC).", "Our DFT code, r²SCAN single point with band energies (16 atoms, 72 k-points, bands at 93 k-points): 34 s on 16 vCPUs (AMD EPYC).", "Our DFT code, r²SCAN single point with band energies (16 atoms, 72 k-points, bands at 4 k-points): 43 s on 4 vCPUs (AMD EPYC).", "Our DFT code, HSE06 single point (16 atoms, 54 k-points): 2.0 min on 32 vCPUs (AMD EPYC).", "Our DFT code, r²SCAN single point with band energies (16 atoms, 54 k-points, bands at 4 k-points): 18 s on 4 vCPUs (AMD EPYC).", "Our DFT code, r²SCAN DFPT Γ-point phonons, permittivity and Born charges with their ground state (16 atoms, 96 k-points, further k-points of its own for the field's response): 5.4 min on 16 vCPUs (AMD EPYC).", "pydefect, finite-size charge corrections, 8 runs: 2 to 3 s each on 4 vCPUs (AMD EPYC), summing to 17 s.", "Its runs, timed or not, include those on the perfect crystal, and any on an element, but not those behind its hull of competing phases."]}}